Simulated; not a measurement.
{"formula": "NbF5", "space_group": "C2/m", "property": "relaxed structure and ground state", "method": {"name": "optB86b-vdW", "program": "VASP 6.6.1", "in_general": "The crystal is relaxed with density functional theory in VASP, a plane-wave PAW code, using optB86b-vdW, a nonlocal van der Waals functional, with spin. DFT starts from a learned potential's guess (PET-MAD or PET-OMat) where that lies near the starting structure, and from the starting structure too where the guess goes far. A few collinear magnetic orders are tried wherever a moment survives, and the relaxation keeps the starting symmetry unless such an order lowers it. All this is at 0 K, for perfectly ordered crystals, without zero-point energy, spin–orbit coupling or a Hubbard U. VASP gives the energies, forces and stresses, and our own optimiser moves the atoms and the cell, with the stress corrected for the finite cutoff."}, "structure": {"cell": {"a": 9.543, "b": 14.392, "c": 5.021, "beta": 97.66}, "sites": [["Nb", "4g", 0, 0.204, 0], ["Nb", "4i", 0.261, 0, 0.7423], ["F", "4i", 0.1299, 0, 0.4323], ["F", "4i", 0.3445, 0, 0.103], ["F", "8j", 0.1111, 0.1863, 0.332], ["F", "8j", 0.1198, 0.2885, 0.8716], ["F", "8j", 0.1224, 0.0959, 0.8789], ["F", "8j", 0.131, 0.4032, 0.3568]], "relaxed_in": "optB86b-vdW", "starting_structure": "a calculated one from the Materials Project", "before_relaxation": {"space_group": "C2/m", "cell": {"a": 9.51, "b": 14.378, "c": 4.941, "beta": 98.57}, "sites": [["Nb", "4g", 0, 0.2051, 0], ["Nb", "4i", 0.2626, 0, 0.7419], ["F", "4i", 0.1276, 0, 0.4227], ["F", "4i", 0.3468, 0, 0.1153], ["F", "8j", 0.1129, 0.1861, 0.3434], ["F", "8j", 0.122, 0.2904, 0.873], ["F", "8j", 0.1235, 0.0963, 0.8799], ["F", "8j", 0.1273, 0.4021, 0.3538]]}}, "values": {"volume_Å3_per_atom": 14.24, "density_g_per_cm3": 3.65, "formation_energy_eV_per_atom": -3.201, "band_gap_eV": 4.93, "least_direct_gap_eV": 4.96, "magnetic_order": "none"}, "notes_on_the_results": {"notes": ["Relaxed NbF₅: space group C2/m, 24 atoms in the primitive cell, 14.24 Å³ per atom, 3.65 g/cm³", "Neighbours: Nb1 and Nb2 have 6 F at 1.84 to 2.09 Å [NbF₆ octahedron, uneven bonds, angles 83 to 98°]. F1, F2, F3, F4 and F6 have 1 Nb at 1.84 to 1.88 Å. F5 has 2 Nb at 2.08 and 2.09 Å (173° apart).", "The strongest bonds, judged by their lengths, form separate Nb₄F₂₀ groups, and the shortest contact between those is F–F at 2.66 Å.", "Formation energy: −3.201 eV per atom, from bcc Nb (space group Im-3m) and F₂ molecules.", "Magnetism: no moments survive from a start with parallel spins.", "Band gap (optB86b-vdW): 4.93 eV, indirect, from Γ to the zone-boundary point k = (0, 1, 0). The least direct gap is 4.96 eV, at a point near k = (0.19, 1, 0.28). Here k is in the reciprocal axes of the conventional cell."]}, "run_times": {"this_calculation": ["VASP, optB86b-vdW single point (24 atoms, 16 k-points, spin-polarised, light settings): 2.1 min on 32 vCPUs (Intel Xeon).", "The learned potential PET-OMat, finite-difference Hessian to precondition DFT's relaxation, 2 runs (24 atoms): 10 to 13 s each on 4 vCPUs (AMD EPYC).", "VASP, optB86b-vdW relaxation, 2 runs (24 atoms, 5 steps): 5.1 min (16 k-points) and 10 min (60 k-points) on 32 vCPUs (AMD EPYC).", "VASP, optB86b-vdW single point with band energies (24 atoms, 36 k-points, bands at 159 k-points): 11 min on 32 vCPUs (AMD EPYC).", "Together these used 15 vCPU-hours."]}}